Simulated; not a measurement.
{"material": "LaPd2Si2", "structure_type": "space group I4/mmm", "space_group": "I4/mmm (139)", "method": "Plane-wave PAW DFT, on a perfect, fully ordered crystal. r²SCAN, PBEsol and RPBE each relaxed it at 0 K within its space group, and searched its primitive cell for a lower electronic or magnetic state. Each keeps its own lattice. The main method is r²SCAN, whose lattice and moments any further method takes, with no such search. Spin–orbit coupling is left out unless it's named. Each film or square line is a flawless single crystal at 295 K, with the bulk's bands, and with walls that are assumed to scatter every electron diffusely. Grain boundaries, liners, surface states and confinement are left out, so the narrowest widths only show that model's limit. It's solved in the relaxation-time approximation, in which each state takes the transport time of the nearest patch of the Fermi surface in the bulk's full Boltzmann solution for scattering by phonons. A mean is over 192 evenly spread orientations, as for long grains in series.", "lab_check": "This model passed its lab check on elemental metals' films. With diffuse faces the main method differed from 16 measured rises in resistivity of thin single-crystal films, of 6 elemental metals and nearly all from one laboratory, by 39% on average (12 too low), where our limit for passing is 50%, and gave about half of the one magnet's. It differed from 12 less certain values by a factor of 1.5 on average. An earlier study of this model missed a stricter limit on more films. Lines are unchecked. No compound has a firm check.", "conventional_cell_by_method": {"r²SCAN": {"a_A": 4.294, "c_A": 9.9238}, "PBEsol": {"a_A": 4.2423, "c_A": 9.9042}, "RPBE": {"a_A": 4.335, "c_A": 10.0512}}, "primitive_cell_in_r²SCAN": {"vectors_A": [[-2.147, 2.147, 4.9619], [2.147, -2.147, 4.9619], [2.147, 2.147, -4.9619]], "fractional_sites": [["La", 0.0, 0.0, 0.0], ["Pd", 0.75, 0.25, 0.5], ["Pd", 0.25, 0.75, 0.5], ["Si", 0.3785, 0.3785, 0.0], ["Si", 0.6215, 0.6215, 0.0]]}, "largest_difference_from_a_fuller_solution_on_the_Cartesian_axes_at_5_to_20_nm_percent": {"r²SCAN": 1.2, "PBEsol": 1.4, "RPBE": 1.3, "r²SCAN with spin–orbit coupling": 1.2}, "widths_nm": [2, 3, 4, 5, 7, 10, 15, 20, 30, 50], "mean_resistivity_uohm_cm": {"r²SCAN": {"bulk": 20.1, "film": [51.7, 42.2, 37.1, 33.8, 30.0, 27.0, 24.7, 23.5, 22.3, 21.4], "line": [86.9, 65.1, 54.1, 47.3, 39.6, 33.6, 29.0, 26.7, 24.4, 22.6]}, "PBEsol": {"bulk": 21.5, "film": [52.9, 43.4, 38.3, 35.1, 31.3, 28.4, 26.0, 24.8, 23.6, 22.7], "line": [87.0, 65.8, 55.0, 48.4, 40.7, 34.9, 30.3, 28.0, 25.7, 23.9]}, "RPBE": {"bulk": 21.6, "film": [54.0, 44.1, 38.9, 35.6, 31.6, 28.6, 26.2, 24.9, 23.7, 22.8], "line": [89.9, 67.6, 56.2, 49.3, 41.3, 35.3, 30.5, 28.2, 25.9, 24.1]}, "r²SCAN with spin–orbit coupling": {"bulk": 20.6, "film": [52.6, 42.9, 37.8, 34.5, 30.6, 27.6, 25.2, 24.0, 22.8, 21.9], "line": [88.1, 66.1, 54.9, 48.1, 40.3, 34.3, 29.6, 27.2, 24.9, 23.1]}}, "least_and_most_of_the_orientations_tried_in_r²SCAN_uohm_cm": {"film": {"5 nm": [16.0, 43.1], "10 nm": [13.4, 34.3], "20 nm": [12.0, 29.6]}, "line": {"5 nm": [21.8, 60.0], "10 nm": [16.2, 42.4], "20 nm": [13.3, 33.5]}}, "by_top_face_in_r²SCAN_uohm_cm": {"(001), with the current along [100]": {"film": {"5 nm": 41.4, "10 nm": 34.0, "20 nm": 29.6}, "line": {"5 nm": 59.4, "10 nm": 42.1, "20 nm": 33.3}}, "(001), with the current at right angles to [100]": {"film": {"5 nm": 41.4, "10 nm": 34.0, "20 nm": 29.6}, "line": {"5 nm": 59.4, "10 nm": 42.1, "20 nm": 33.3}}, "(100), with the current along [010]": {"film": {"5 nm": 40.1, "10 nm": 32.4, "20 nm": 28.5}, "line": {"5 nm": 59.4, "10 nm": 42.1, "20 nm": 33.3}}, "(100), with the current at right angles to [010]": {"film": {"5 nm": 16.0, "10 nm": 13.4, "20 nm": 12.0}, "line": {"5 nm": 21.8, "10 nm": 16.2, "20 nm": 13.3}}, "(110), with the current along [1-11]": {"film": {"5 nm": 22.6, "10 nm": 18.5, "20 nm": 16.4}, "line": {"5 nm": 33.6, "10 nm": 23.7, "20 nm": 18.9}}, "(110), with the current at right angles to [1-11]": {"film": {"5 nm": 32.4, "10 nm": 26.7, "20 nm": 23.7}, "line": {"5 nm": 50.6, "10 nm": 35.5, "20 nm": 28.0}}, "(101), with the current along [010]": {"film": {"5 nm": 42.2, "10 nm": 33.4, "20 nm": 28.9}, "line": {"5 nm": 60.0, "10 nm": 42.4, "20 nm": 33.5}}, "(101), with the current at right angles to [010]": {"film": {"5 nm": 21.4, "10 nm": 17.1, "20 nm": 14.9}, "line": {"5 nm": 28.1, "10 nm": 20.4, "20 nm": 16.5}}, "(111), with the current along [1-10]": {"film": {"5 nm": 38.4, "10 nm": 31.7, "20 nm": 28.2}, "line": {"5 nm": 54.9, "10 nm": 40.4, "20 nm": 32.6}}, "(111), with the current at right angles to [1-10]": {"film": {"5 nm": 18.9, "10 nm": 15.3, "20 nm": 13.5}, "line": {"5 nm": 26.1, "10 nm": 18.7, "20 nm": 15.1}}}, "mean_resistivity_of_a_10_nm_line": {"range_across_methods_as_percent_of_their_mean": 4.8, "over_copper's_in_the_same_functional": {"r²SCAN": 4.14, "PBEsol": 4.35, "RPBE": 4.06, "r²SCAN with spin–orbit coupling": 4.22}}, "mean_resistivity_of_a_5_nm_line": {"range_across_methods_as_percent_of_their_mean": 4.1, "over_copper's_in_the_same_functional": {"r²SCAN": 3.26, "PBEsol": 3.37, "RPBE": 3.2, "r²SCAN with spin–orbit coupling": 3.32}}, "run_times": ["r²SCAN relaxation of the crystal, with a search for lower electronic states, in the DFT code (5 atoms): 442 s on 32 vCPUs (AMD EPYC 9755).", "PBEsol relaxation of the crystal, with a search for lower electronic states, in the DFT code (5 atoms): 179 s on 32 vCPUs (AMD EPYC).", "RPBE relaxation of the crystal, with a search for lower electronic states, in the DFT code (5 atoms): 289 s on 32 vCPUs (Intel Xeon).", "r²SCAN phonons and phonon-limited resistivity, in the DFT code (5 atoms): 152 s on one H100.", "PBEsol phonons and phonon-limited resistivity, in the DFT code (5 atoms): 713 s on 32 vCPUs (AMD EPYC).", "RPBE phonons and phonon-limited resistivity, in the DFT code (5 atoms): 85 s on one H100.", "r²SCAN with spin–orbit coupling phonons and phonon-limited resistivity, in the DFT code (5 atoms): 460 s on one H100."]}